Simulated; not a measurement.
{"material": "GaN with As on 2.08% of the anion sites, stress-free", "series": ["Wurtzites with 1 As on anion sites, in a cell of 48 formula units, stress-free: the host changes", "GaN with n As on anion sites, in a cell of 48 formula units, stress-free: the number n changes"], "method": "Plane-wave PAW DFT in our DFT code, with static nuclei, in a neutral periodic cell of 48 formula units, Ga48N47As. Structures were searched with the learned potential PET-MAD, which also proposed the steps, and relaxed on r²SCAN+rVV10's forces at the k-point (¼, ¼, ¼). Values in r²SCAN, PBEsol and LDA are each relaxed again in that functional, on its own lattice, and HSE06's are single points on the r²SCAN+rVV10 structures. Energies, gaps and charges are taken on four k-points that include Γ, after a search for lower electronic states, which also tries spin in the main method, and in the others if the gap is narrow. A gap is between the last filled and the first empty level there, a defect's included. The smooth cutoff is centred at 570 eV, or 510 eV in HSE06. The cell's size and c/a are free, and it keeps its hexagonal shape. Coordinations are Hoppe's effective ones, with their weighted bond lengths. The dopants' and vacancies' sites aren't searched again in the reversed state, so it can differ in energy. Uniform reversal is a climbing elastic band on which the columns of atoms along c are held in step. The atoms are otherwise free. A barrier is its top over the starting state. That top wasn't tested for a second unstable direction, so a lower way may lie beside it. The polarisation is half the charge that a reversal moves along c, by Berry phases. Those phases, and the images' and the reversed state's energies, are at (¼, ¼, ¼). The steepest slope is the field along c at which the band's own path would run downhill throughout. Nothing is relaxed in a field, so it only estimates the intrinsic coercive field. Real films switch by nuclei and moving walls, at lower fields. The free path holds no atoms, and its barrier depends on the cell's size. It was searched with PET-MAD, on which its way between the saddles rests. The other methods have only the saddle that is highest in the main one.", "known_errors": ["The checks against measurements give mean differences, for r²SCAN+rVV10 unless another method is named. Our marks were set beforehand. A value's is in brackets, and changes between compositions or stresses have to be within 50% of their size, with 80% going the right way.", "The polarisation, against the remanent one of AlScN, AlBN, AlYN, AlGdN, GaScN and ZnMgO films: 7% off on 15 values (mark 10%); the changes are 37% off; 6 of 6 go the right way. This met our marks.", "The steepest slope of a uniform reversal's energy against its polarisation, in stress-free cells, against alloy films' coercive fields: 4.0 times as large on 9 values (mark 50%). This missed our marks. In clamped AlScN it's 6 times. Films switch by nuclei and moving walls.", "That slope's relative changes, against those of coercive fields: the changes are 39% off; 12 of 14 go the right way. This met our marks.", "Barriers have no measured values. Other dopants weren't checked, nor the effects of vacancies.", "VASP's r²SCAN+rVV10 differs by 1% on 6 barriers (of 228 meV per formula unit on average).", "In undoped crystals, on 24 barriers (of 409 meV per formula unit on average), the differences from the RPA are 3% for r²SCAN+rVV10, 4% for r²SCAN, 8% for PBEsol, 4% for LDA and 2% for HSE06.", "The free path is searched twice, the second time harder, and the lower sound one is kept. ", "Our DFT code warns that the Berry phases' mesh is coarse, but 2×2×4 k-points changed 7 polarisations by 0.2% at most.", "Another quasi-random arrangement of the dopants changed 12 uniform barriers by 4% on average, and 19 meV per formula unit at most."], "starting_state": {"r²SCAN+rVV10": {"a_A": 3.193, "c_A": 5.203, "c_over_a": 1.629, "mean_u": 0.3766, "least_and_most_buckling_of_a_column_A": [0.48, 0.67], "volume_per_cation_site_A3": 22.97, "by_element": {"Ga": {"coordination": 4.0, "bond_A": 1.951, "bader_charge_e": 1.65}, "N": {"coordination": 4.0, "bond_A": 1.949, "bader_charge_e": -1.66}, "As": {"coordination": 4.0, "bond_A": 2.255, "bader_charge_e": -1.02}}}, "gap_eV": {"r²SCAN+rVV10": 1.87, "HSE06": 2.66}}, "uniform_reversal": {"by the layered hexagonal structure": {"motion": "Each buckled layer flattens, and buckles the other way.", "barrier_meV_per_formula_unit": {"r²SCAN+rVV10": 492.3, "r²SCAN": 495.6, "PBEsol": 468.9, "LDA": 488.3, "HSE06": 491.1}, "polarisation_uC_per_cm2": {"r²SCAN+rVV10": 132.8, "r²SCAN": 132.1, "PBEsol": 132.4, "LDA": 135.1}, "steepest_slope_as_a_field_there_and_back_MV_per_cm": {"r²SCAN+rVV10": [38.3, 38.5], "r²SCAN": [37.1, 37.2], "PBEsol": [37.1, 37.2], "LDA": [39.1, 39.3]}, "reversed_state's_energy_meV_per_formula_unit": {"r²SCAN+rVV10": 0.0, "r²SCAN": 0.0, "PBEsol": 0.0, "LDA": 0.0}, "r²SCAN+rVV10": {"anions'_mean_travel_against_the_cations_A": 1.284, "effective_charge_of_an_anion_over_that_travel_e": -2.97, "images": {"charge_switched_uC_per_cm2": [0.0, 6.4, 17.9, 37.2, 64.0, 96.2, 132.8, 169.1, 201.5, 228.4, 247.8, 259.1, 265.5], "energy_meV_per_formula_unit": [0.0, 23.6, 86.6, 187.8, 321.6, 442.2, 493.0, 442.9, 321.9, 187.5, 86.2, 23.6, 0.0], "largest_force_left_eV_per_A": 0.07}}, "top": {"r²SCAN+rVV10": {"a_A": 3.313, "c_A": 4.786, "c_over_a": 1.445, "mean_u": 0.5, "least_and_most_buckling_of_a_column_A": [0.0, 0.0], "volume_per_cation_site_A3": 22.75, "by_element": {"Ga": {"coordination": 3.4, "bond_A": 1.93, "bader_charge_e": 1.69}, "N": {"coordination": 3.4, "bond_A": 1.93, "bader_charge_e": -1.7}, "As": {"coordination": 4.2, "bond_A": 2.292, "bader_charge_e": -1.04}}}, "gap_eV": {"r²SCAN+rVV10": 1.65, "HSE06": 2.39}}}}, "lowest_free_path_found": {"search": "PET-MAD relaxed 10 paths, towards 1 reversed state. The one that was kept, by its r²SCAN+rVV10 top, began as the route by the layered hexagonal structure, taken by single columns. It has 22 high summits in PET-MAD, of which r²SCAN+rVV10 refined 1.", "barrier_meV_per_formula_unit": {"r²SCAN+rVV10": 115.9, "r²SCAN": 109.0, "PBEsol": 108.8, "LDA": 116.7, "HSE06": 105.3}, "r²SCAN+rVV10": {"barrier_eV_per_cell": 5.56, "barrier_over_the_lowest_uniform_one": 0.24, "columns_at_the_top": {"under a fifth of the way": 7, "on their way": 1, "over four fifths of the way": 16}}, "top": {"r²SCAN+rVV10": {"a_A": 3.205, "c_A": 5.305, "c_over_a": 1.655, "mean_u": 0.5469, "least_and_most_buckling_of_a_column_A": [-0.69, 0.69], "volume_per_cation_site_A3": 23.6, "by_element": {"Ga": {"coordination": 3.9, "bond_A": 1.947, "bader_charge_e": 1.65}, "N": {"coordination": 3.9, "bond_A": 1.945, "bader_charge_e": -1.67}, "As": {"coordination": 4.0, "bond_A": 2.256, "bader_charge_e": -0.99}}}, "gap_eV": {"r²SCAN+rVV10": 1.94, "HSE06": 2.75}}}, "changes": {"from": "GaN, stress-free", "the barrier to uniform reversal by the layered hexagonal structure, in meV per formula unit": {"r²SCAN+rVV10": 2.1, "r²SCAN": 0.2, "PBEsol": 0.8, "LDA": 1.3, "HSE06": 1.4, "methods_agree_on_the_sign": "too close to tell"}, "the barrier on the lowest free path found, in meV per formula unit": {"r²SCAN+rVV10": -10.3, "r²SCAN": -11.0, "PBEsol": -9.7, "LDA": -9.9, "HSE06": -11.1, "methods_agree_on_the_sign": "yes"}, "the polarisation that reverses by the layered hexagonal structure, in μC/cm²": {"r²SCAN+rVV10": -1.4, "r²SCAN": -1.4, "PBEsol": -1.3, "LDA": -1.5, "methods_agree_on_the_sign": "yes"}}, "r²SCAN+rVV10_structure_at_the_top_by_the_layered_hexagonal_structure": {"cell_A": [[9.939, 0.0, 0.0], [0.0, 11.477, 0.0], [0.0, 0.0, 9.572]], "fractional_positions": {"Ga": "0.0010 0.0018 0.9778; 0.1681 0.2496 0.9717; 0.0010 0.1688 0.2190; 0.1685 0.4150 0.2192; 0.0010 0.0018 0.4605; 0.1680 0.2496 0.4666; 0.0026 0.1724 0.7193; 0.1711 0.4131 0.7191; 0.0009 0.4982 0.9784; 0.1671 0.7502 0.9781; 0.0021 0.6650 0.2192; 0.1691 0.9185 0.2190; 0.0009 0.4982 0.4599; 0.1672 0.7502 0.4602; 0.0259 0.6517 0.7191; 0.1641 0.9158 0.7193; 0.3334 0.9988 0.9616; 0.4987 0.2496 0.9717; 0.3333 0.1645 0.2192; 0.4981 0.4150 0.2192; 0.3333 0.9987 0.4768; 0.4987 0.2496 0.4666; 0.3333 0.1644 0.7191; 0.4955 0.4132 0.7191; 0.3334 0.5004 0.9733; 0.4996 0.7502 0.9781; 0.3333 0.6674 0.2191; 0.4975 0.9184 0.2192; 0.3333 0.5004 0.4650; 0.4996 0.7502 0.4602; 0.3332 0.6656 0.7192; 0.5024 0.9157 0.7191; 0.6657 0.0018 0.9777; 0.8333 0.2506 0.9673; 0.6655 0.1688 0.2192; 0.8333 0.4136 0.2192; 0.6657 0.0018 0.4606; 0.8334 0.2505 0.4710; 0.6639 0.1724 0.7191; 0.8333 0.4182 0.7191; 0.6658 0.4982 0.9785; 0.8333 0.7502 0.9870; 0.6646 0.6650 0.2192; 0.8333 0.9200 0.2191; 0.6658 0.4983 0.4598; 0.8334 0.7502 0.4513; 0.6408 0.6518 0.7192; 0.8332 0.9464 0.7192", "N": "0.0050 0.0026 0.2188; 0.1687 0.2492 0.2192; 0.0004 0.1684 0.4672; 0.1680 0.4158 0.4661; 0.0040 0.0086 0.7195; 0.1701 0.2495 0.7191; 0.0005 0.1685 0.9711; 0.1680 0.4158 0.9722; 0.9997 0.4949 0.2192; 0.1691 0.7533 0.2191; 0.0031 0.6644 0.4482; 0.1658 0.9165 0.4755; 0.0057 0.4922 0.7191; 0.1727 0.7493 0.7192; 0.0030 0.6644 0.9901; 0.1659 0.9164 0.9628; 0.3333 0.9998 0.2191; 0.4979 0.2492 0.2192; 0.3333 0.1650 0.4693; 0.4986 0.4158 0.4661; 0.3333 0.9982 0.7192; 0.4966 0.2496 0.7191; 0.3333 0.1651 0.9690; 0.4986 0.4158 0.9723; 0.3333 0.5007 0.2191; 0.4976 0.7533 0.2192; 0.3333 0.6666 0.4650; 0.5008 0.9164 0.4757; 0.3333 0.5002 0.7192; 0.4940 0.7491 0.7192; 0.3333 0.6666 0.9733; 0.5008 0.9164 0.9627; 0.6617 0.0026 0.2192; 0.8333 0.2490 0.2192; 0.6662 0.1685 0.4673; 0.8333 0.4171 0.4741; 0.6625 0.0087 0.7191; 0.8333 0.2511 0.7191; 0.6662 0.1685 0.9710; 0.8333 0.4171 0.9642; 0.6670 0.4949 0.2193; 0.8334 0.7504 0.2191; 0.6637 0.6644 0.4482; 0.8333 0.9208 0.4478; 0.6610 0.4923 0.7191; 0.6636 0.6644 0.9902; 0.8333 0.9208 0.9904", "As": "0.8334 0.7514 0.7191"}}, "run_times": ["one route's r²SCAN+rVV10 relaxations and elastic bands in our DFT code, with starts and steps from PET-MAD (96 atoms): 724 s on 8 vCPUs (AMD EPYC 9755).", "a search for paths with PET-MAD, and its r²SCAN+rVV10 saddles in our DFT code, 2 runs (96 atoms): 2,562 to 6,554 s each on 16 vCPUs (AMD EPYC 9755).", "r²SCAN+rVV10 single points in our DFT code, with a search for lower electronic states and Bader charges (96 atoms): 640 s on 8 vCPUs (AMD EPYC 9755).", "the phases, bands and saddle relaxed again in r²SCAN, in our DFT code, with steps from PET-MAD (96 atoms): 898 s on 8 vCPUs (AMD EPYC 9755).", "r²SCAN single points in our DFT code, with a search for lower electronic states (96 atoms): 280 s on 8 vCPUs (AMD EPYC 9755).", "the phases, bands and saddle relaxed again in PBEsol, in our DFT code, with steps from PET-MAD (96 atoms): 596 s on 8 vCPUs (AMD EPYC 9755).", "PBEsol single points in our DFT code, with a search for lower electronic states (96 atoms): 307 s on 8 vCPUs (AMD EPYC 9755).", "the phases, bands and saddle relaxed again in LDA, in our DFT code, with steps from PET-MAD (96 atoms): 354 s on 8 vCPUs (AMD EPYC 9755).", "LDA single points in our DFT code, with a search for lower electronic states (96 atoms): 202 s on 8 vCPUs (AMD EPYC 9755).", "HSE06 single points in our DFT code, with a search for lower electronic states (96 atoms): 61 s on one H100.", "r²SCAN+rVV10 single points in our DFT code, with a search for lower electronic states and Berry phases (96 atoms): 257 s on 8 vCPUs (AMD EPYC 9755).", "r²SCAN single points in our DFT code, with a search for lower electronic states and Berry phases (96 atoms): 261 s on 8 vCPUs (AMD EPYC 9755).", "PBEsol single points in our DFT code, with a search for lower electronic states and Berry phases (96 atoms): 205 s on 8 vCPUs (AMD EPYC 9755).", "LDA single points in our DFT code, with a search for lower electronic states and Berry phases (96 atoms): 134 s on 8 vCPUs (AMD EPYC 9755)."]}